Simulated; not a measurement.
{"material": "amorphous Ta₆₂Hf₁₇Ge₁₁Si₁₀ oxide", "family": "optical oxide films and glasses", "design": {"base": "Ta", "second": "Hf", "second_percent": 17, "third": "Ge", "third_percent": 11, "fourth": "Si", "fourth_percent": 10}, "nominal_atomic_percent": {"Ge": 3.32, "Hf": 5.14, "O": 69.79, "Si": 3.02, "Ta": 18.73}, "method": "One cell of this glass, which learned potentials quenched from the melt and DFT then relaxed. One cell's values scatter about the glass's. Springs kept the hot anions from pairing. So fast a quench leaves more disorder than a real glass has, and the composition may really crystallise or unmix. VASP then calculated the cells in r²SCAN+rVV10 at one k-point, without spin. A cell counts as relaxed if no force is over 0.15 eV/Å. A learned potential proposes how the ions follow a strain or a field, and directions in which it slides are pinned. That can leave one cell's modulus a fifth too high. The moduli are Voigt's averages, an upper bound. Neighbours are counted within 1.32 times the cation's usual distance to its three nearest anions, and their means are over the cations. The mean bond length averages each kind of bond's median. The formation energy is from the elements' crystals and molecules, whose runs had their own cutoff and k-meshes, with no correction. The electrons' responses are plain r²SCAN's. The spectrum is of independent electrons on a finer mesh, with the empty bands raised by HSE06's shift. Tauc's line is fitted where α is 30,000 to 200,000 per cm, and no gap is given where it ends well below the cells' lowest transitions. The index is at 633 nm, from ε∞ in a finite field, with that spectrum's dispersion.", "check_against_measurements": {"summary": "Against measurements on dense films and bulk glasses of oxides and oxynitrides, this method's mean error, and its root-mean-square error in a change, were: density 1% low and 5% (45 cases); Young's modulus 18% low and 21% (29 cases); index 1% high and 3% (34 cases); dielectric constant κ 3% low and 37% (76 cases); Tauc gap 13% low and 23% (31 cases, and 1 with no value). Over amorphous materials of all sorts, they were 1% high and 2% for 50 bond lengths, and 1% high and 13% for 53 coordination numbers. No formation energy or thermal conductivity was compared.", "properties": {"density": {"bar": "met", "least_change_taken_as_resolved": "12%"}, "Young's modulus": {"bar": "missed, with an error in a change of 21% (23% among films), against a bar of 11% and 64% for predicting no change", "least_change_taken_as_resolved": "26%"}, "refractive index": {"bar": "missed, with an error in a change of 4.1% among films, against a bar of 3.5% and 19% for predicting no change", "least_change_taken_as_resolved": "7%"}, "dielectric constant κ": {"bar": "missed, with an error in a change of 37% (45% among films), against a bar of 15% and 90% for predicting no change", "least_change_taken_as_resolved": "57%"}, "Tauc gap": {"bar": "missed, with an error in a change of 23%, against a bar of 9% and 39% for predicting no change", "least_change_taken_as_resolved": "26%"}, "mean bond length": {"bar": "missed, with an error in a change of 2.7% among films, against a bar of 2% and 22% for predicting no change", "least_change_taken_as_resolved": "4%"}, "mean coordination number": {"bar": "missed, with an error in a change of 13% (15% among films), against a bar of 10% and 69% for predicting no change", "least_change_taken_as_resolved": "17%"}}}, "atoms_in_the_cell": {"Ge": 4, "Hf": 5, "O": 69, "Si": 3, "Ta": 18}, "density_g_per_cm3": 6.92, "youngs_modulus_gpa": 101.16, "mean_coordination": 5.5, "mean_bond_length_angstrom": 1.939, "formation_energy_ev_per_atom": -2.958, "bulk_modulus_gpa": 68.465, "shear_modulus_gpa": 40.343, "failures": [], "structure_from_the_learned_potential": {"cubic_cell_side_angstrom": 11.309, "positions_angstrom": {"Ge": [[7.526, 8.99, 7.644], [5.339, 10.837, 6.195], [5.945, 4.879, 1.177], [3.147, 4.147, 3.242]], "Hf": [[1.423, 7.552, 10.305], [0.928, 1.165, 3.679], [6.724, 7.357, 10.26], [3.043, 1.937, 10.006], [4.061, 8.17, 7.809]], "O": [[5.284, 8.687, 10.86], [6.513, 3.444, 0.458], [10.333, 8.805, 4.678], [9.045, 11.099, 9.495], [7.81, 8.154, 3.869], [0.19, 10.612, 8.465], [6.247, 3.157, 4.318], [7.787, 7.601, 6.528], [2.423, 1.656, 2.391], [11.011, 7.768, 8.807], [0.87, 4.734, 6.744], [7.085, 5.965, 8.84], [7.264, 1.053, 10.862], [8.302, 6.839, 0.168], [9.233, 9.743, 7.184], [0.087, 10.656, 2.79], [7.149, 5.274, 2.411], [2.48, 8.809, 8.831], [10.348, 4.591, 0.973], [2.436, 0.086, 9.726], [5.591, 6.147, 0.1], [4.836, 1.456, 9.173], [7.934, 11.138, 4.678], [4.166, 1.745, 0.415], [5.548, 9.868, 4.758], [2.601, 5.954, 10.927], [9.465, 2.333, 10.03], [11.272, 6.826, 0.107], [2.061, 11.013, 4.405], [2.482, 8.674, 0.214], [2.461, 3.451, 8.505], [1.047, 2.557, 5.091], [8.774, 1.546, 7.034], [11.005, 2.449, 7.727], [1.329, 9.489, 6.506], [5.131, 1.182, 5.697], [5.885, 9.427, 2.057], [9.955, 6.271, 3.202], [5.293, 6.572, 4.119], [1.372, 2.748, 11.008], [3.728, 7.757, 5.951], [10.751, 9.544, 10.965], [7.258, 3.02, 8.907], [8.29, 8.583, 9.24], [1.616, 6.153, 8.684], [4.414, 3.788, 10.146], [2.753, 5.52, 4.259], [10.793, 0.163, 5.239], [10.254, 6.576, 6.259], [1.748, 8.181, 4.054], [3.817, 7.788, 2.394], [1.774, 4.288, 2.191], [8.486, 4.263, 6.97], [5.973, 8.374, 8.327], [3.641, 2.978, 4.452], [4.297, 6.309, 8.577], [9.995, 8.329, 1.791], [3.637, 10.767, 1.516], [10.183, 4.769, 8.742], [9.77, 0.517, 0.562], [4.022, 10.261, 7.233], [6.879, 10.586, 7.08], [11.071, 2.167, 2.331], [4.973, 1.223, 2.974], [4.689, 4.504, 2.449], [5.815, 5.122, 6.22], [8.428, 10.398, 2.278], [2.132, 1.101, 7.246], [7.978, 5.665, 4.931]], "Si": [[8.87, 0.936, 10.616], [5.029, 2.086, 4.357], [3.81, 1.025, 1.822]], "Ta": [[11.192, 5.985, 7.797], [3.453, 7.231, 4.171], [10.128, 9.543, 9.218], [9.817, 6.508, 1.19], [1.266, 2.859, 6.926], [7.014, 9.759, 3.441], [3.237, 5.08, 9.435], [7.327, 5.719, 7.024], [0.459, 3.404, 1.184], [6.086, 2.401, 10.195], [0.827, 9.636, 4.76], [10.119, 10.184, 1.52], [6.377, 5.068, 4.157], [2.037, 10.684, 8.029], [4.151, 9.03, 1.007], [9.336, 7.214, 4.661], [9.12, 11.307, 6.061], [9.166, 3.026, 8.261]]}}, "structure_relaxed_by_dft": {"cubic_cell_side_angstrom": 11.054, "positions_angstrom": {"Ge": [[7.113, 8.719, 7.482], [5.0, 10.446, 6.215], [6.014, 5.287, 1.178], [3.32, 3.682, 2.967]], "Hf": [[0.923, 7.473, 10.244], [1.11, 1.055, 3.346], [6.084, 7.145, 9.909], [3.096, 1.94, 9.06], [3.547, 7.8, 7.912]], "O": [[4.737, 8.668, 10.305], [6.361, 4.136, 10.99], [9.844, 8.963, 4.697], [8.607, 10.868, 9.597], [7.444, 8.108, 3.77], [10.933, 10.581, 8.294], [6.747, 2.721, 4.288], [7.509, 7.384, 6.364], [3.043, 1.814, 2.535], [10.599, 7.67, 8.539], [0.935, 4.835, 6.287], [6.84, 5.72, 8.652], [7.427, 1.547, 0.062], [7.508, 6.424, 0.256], [8.864, 9.493, 7.102], [0.182, 10.169, 2.63], [7.261, 5.187, 2.438], [2.027, 8.775, 8.874], [10.134, 4.449, 1.106], [2.282, 0.241, 9.609], [4.998, 6.619, 0.641], [4.981, 1.454, 8.919], [7.64, 10.932, 4.734], [4.849, 1.648, 0.582], [5.266, 9.53, 4.746], [1.625, 5.553, 10.751], [9.714, 2.268, 9.791], [10.321, 6.64, 10.971], [2.157, 10.601, 4.101], [2.192, 8.233, 0.489], [2.709, 3.705, 7.832], [1.499, 2.551, 4.599], [8.803, 1.266, 6.915], [10.947, 2.521, 7.171], [1.097, 9.462, 6.347], [4.969, 1.074, 5.759], [5.754, 9.212, 1.818], [9.718, 6.257, 3.194], [5.086, 6.149, 4.159], [1.591, 3.088, 10.097], [3.339, 7.198, 6.083], [10.544, 9.198, 10.707], [7.348, 2.786, 8.78], [7.79, 8.376, 9.136], [1.749, 6.327, 8.364], [4.118, 3.614, 10.0], [2.661, 5.039, 3.963], [10.695, 0.415, 4.797], [9.957, 6.584, 6.094], [1.427, 7.663, 4.172], [3.638, 7.806, 2.718], [2.193, 4.135, 1.683], [8.5, 4.134, 6.774], [5.55, 7.914, 7.937], [4.336, 3.113, 4.373], [4.149, 6.235, 9.194], [9.232, 8.083, 1.649], [3.561, 10.52, 1.429], [10.205, 4.684, 8.503], [9.81, 0.529, 0.666], [3.638, 9.863, 7.195], [6.443, 10.309, 7.193], [0.51, 2.058, 1.682], [5.337, 0.764, 3.104], [4.956, 4.259, 2.33], [5.749, 4.608, 6.114], [8.191, 10.378, 2.332], [2.259, 1.25, 7.237], [7.737, 5.54, 4.817]], "Si": [[8.871, 1.105, 10.564], [5.397, 1.835, 4.407], [4.228, 0.879, 1.827]], "Ta": [[11.017, 5.968, 7.505], [3.261, 6.775, 4.232], [9.615, 9.366, 9.012], [9.147, 6.18, 1.249], [1.452, 3.018, 6.426], [6.641, 9.726, 3.332], [2.831, 4.877, 9.442], [7.179, 5.458, 6.865], [0.725, 3.596, 0.687], [6.012, 2.456, 10.2], [0.782, 9.34, 4.535], [9.792, 9.869, 1.486], [6.194, 4.615, 4.084], [1.749, 10.483, 7.981], [3.966, 8.664, 1.003], [8.915, 7.162, 4.578], [9.138, 10.892, 5.746], [9.102, 2.828, 8.018]]}}, "run_times": ["melt and quench on the learned potential PET-MAD-S 1.6 (with VASP's single points, to correct its pressure), 6 runs (96 to 103 atoms): 6,289 to 12,061 s each on 4 vCPUs (AMD EPYC).", "r²SCAN+rVV10 relaxation in VASP, 6 runs (96 to 103 atoms): 684 to 3,056 s each on 16 vCPUs (AMD EPYC, Intel Xeon).", "r²SCAN response to a field in VASP, 4 runs (96 to 103 atoms): 1,640 to 2,334 s each on 16 vCPUs (AMD EPYC, Intel Xeon).", "r²SCAN+rVV10 force constants in VASP, 4 runs (96 to 103 atoms): 825 to 1,413 s each on 16 vCPUs (AMD EPYC, Intel Xeon).", "r²SCAN+rVV10 elastic constants in VASP, 6 runs (96 to 103 atoms): 1,591 to 3,097 s each on 16 vCPUs (AMD EPYC).", "HSE06 levels in VASP, 4 runs (96 to 103 atoms): 221 to 308 s each on 16 vCPUs (AMD EPYC, Intel Xeon).", "r²SCAN optical spectrum in VASP, 4 runs (96 to 103 atoms): 486 to 1,142 s each on 16 vCPUs (AMD EPYC, Intel Xeon).", "r²SCAN response to a field in VASP (again, by damped steps, as the Born charges had missed their sum rule), 2 runs (96 to 99 atoms): 2,353 to 2,363 s each on 16 vCPUs (AMD EPYC, Intel Xeon)."]}